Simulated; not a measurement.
{"formula": "PdRh3Te8", "space_group": "C2/m", "property": "optical response and colour of a metal", "method": {"name": "r²SCAN+rVV10", "program": "dft", "known_error": "In our tests on 21 metals, its reflectance near 633 nm missed the measured one by 4 percentage points in the median, but by 19 to 28 in copper, TiN and AuAl₂, and in an earlier test by 38 in VN."}, "notes": ["The spectrum is that of independent particles, without local fields or spin–orbit coupling. The free electrons' damping isn't calculated, but taken as 0.1 eV. The transitions between bands are smeared by 0.1 eV, and their lifetimes, which would smooth peaks and dips, are left out.", "A reflectance is a flat surface's at normal incidence, and the colour is that of its mirror reflection in daylight. They and ε are means over polarisations. The film is free-standing and has that mean ε, and the sunlight is AM1.5G. The sphere is far smaller than the wavelength, and a value for a range is a mean over photon energy.", "Local fields would change ε most for light polarised perpendicular to its layers.", "The lowest plasmon is taken as the first energy at which ε₁ rises through zero with an ε₂ under 2, or under 5 if that zero is sharp. The strongest peak of energy loss can lie far higher. Over 8 eV ε₁ often grazes zero, so the plasmon can be many eV wide, and another zero could have counted. Its energy hasn't been tested against measurement."], "structure": {"cell": {"a": 10.654, "b": 7.932, "c": 8.659, "beta": 127.54}, "sites": [["Pd", "2a", 0, 0, 0], ["Rh", "2b", 0, 0.5, 0], ["Rh", "4f", 0.25, 0.25, 0.5], ["Te", "4i", 0.0429, 0, 0.3424], ["Te", "4i", 0.4591, 0, 0.6643], ["Te", "8j", 0.2108, 0.2541, 0.1677]], "relaxed_in": "r²SCAN+rVV10", "starting_structure": "a calculated one from the Alexandria database"}, "values": {"unscreened_plasma_energy_of_free_electrons_eV": 4.63, "least_unscreened_plasma_energy_over_polarisations_eV": 3.78, "polarisation_of_plasmon_and_onset": "in the direction in which the crystal conducts best", "lowest_plasmon_eV": 18.88, "interband_onset_eV": null, "reflectance_percent": {"450 nm": 58, "550 nm": 58, "633 nm": 59, "650 nm": 59}, "permittivity_at_633_nm": {"ε1": -2.5, "ε2": 22}, "interband_ε2": {"0.5 eV": 32, "0.75 eV": 32, "1 eV": 28, "1.25 eV": 24, "1.5 eV": 26, "2 eV": 22, "3 eV": 12, "5 eV": 4.3}, "plasmonic_quality_−ε1/ε2_at_633_nm": 0.11, "colour_CIELAB": {"L*": 81, "a*": -1, "b*": 0, "C*": 1}, "sunlight_absorbed_by_an_opaque_piece_percent": 39, "daylight_through_a_10_nm_film_percent": 21, "width_of_hyperbolic_range_eV": 0.0, "absorption_of_a_small_sphere_in_water_um2_per_um3": {"400 to 700 nm": 16, "700 to 1350 nm": 5.1}, "mean_interband_ε2_from_800_to_2500_nm": 28}, "ground_state": {"method": "r²SCAN+rVV10", "program": "dft", "energy_above_hull_meV_per_atom": 18, "magnetic_order": "none"}, "notes_on_the_results": {"notes": ["The free electrons' plasma energy is 4.63 eV (5.1 perpendicular to the ab plane, 4.9 along b and 3.8 along a). The plasmon is given for light polarised in the direction in which the crystal conducts best. That polarisation's ε₁ first rises through zero at 5.16 eV, but with an ε₂ of 3.7 that is too damped to count as a plasmon. With such a loss a zero counts only if its width is under a fifth of its energy, and this one's width is 3.76 eV. The lowest zero that is sharp, or has little loss, is the plasmon at 18.88 eV.", "Up to 8 eV, the mean ε₂ of the transitions between bands has a local peak of 5.8 at 7.0 eV. For light polarised in the direction in which the crystal conducts best, the ε₂ of the transitions between bands is already over 1 at 0.3 eV, the lowest energy that is looked at, so no onset is given. A clear window, in which it stays under 1 just above the plasmon, is looked for only where the plasmon lies under 5 eV.", "At 633 nm, by axis, ε is −7.0 + 22i perpendicular to the ab plane, −6.1 + 21i along b and 5.6 + 24i along a. Depending on the polarisation, the reflectance runs from 53 to 62%, a contrast of 8 points by the unrounded values.", "Between 0.5 and 5 eV, a small sphere of it in water absorbs with its most prominent peak at 4.77 eV, where its cross-section for each volume is 98 μm² per μm³ and ε is −1.9 + 3.6i for the polarisation that absorbs most. The sphere's plasmon needs ε₁ near −3.5 and a small ε₂.", "From 5.13 eV to 6.58 eV, ε₁ is negative for one polarisation and positive for another, and that is the widest of several such stretches. But to count as hyperbolic it has to be larger in size than ε₂ in both, and no such range is 0.05 eV wide. Within that stretch it comes nearest at 5.98 eV, where ε is −1.1 + 4.2i along a and 1.1 + 4.1i along b."]}, "run_times": {"this_property": ["r²SCAN+rVV10 single point with independent-particle optics (12 atoms, 192 k-points, 48-point k-mesh for the optics, 201 bands, k·p interpolation between the k-points): 59 s on 16 vCPUs (AMD EPYC)."]}}